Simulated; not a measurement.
{"what": "The passage of one H atom through monolayer 1H-WSe₂ with no defect.", "series": ["Non-metal atoms through monolayer 1H-WSe₂ with no defect (the atom changes)", "H atoms through openings in monolayer 1H-WSe₂ (the opening changes)", "H atoms through sheets with no defect (the sheet changes)"], "method": "Plane-wave PAW DFT in VASP 6.6.1, with Gaussian smearing of 0.01 eV, and a correction of the energy for the cell's dipole. Structures, and every value that names no other method, are from r²SCAN+rVV10 on Γ alone, at its own lattice constant. Structures, paths and vibrations are on quicker settings (450 eV, coarser grids and softer datasets), and the values under energies are single points at 500 eV. At each minimum and top the next lower total moment was tried too. So was the next higher, if the free guest and the empty sheet have that much, if moments were opposed, or if the gap for turning a spin was under 1.2 eV. Where a low-lying state had two or more unpaired electrons on separate atoms, one start with those opposed was tried as well. The values of HSE06+D3(BJ), rev-vdW-DF2, RPBE+D3(0) are single points at those structures, from r²SCAN+rVV10's lowest spin state and any of another total within 0.4 eV, and not their own minima or saddles. D3 is added by the library dftd3, with no three-body term. Each value under energies includes the change that r²SCAN+rVV10 gave on a shifted 2×2 k-mesh. The periodic cell is neutral, with one guest, and the sheet free-standing, with no substrate or field. Spin is collinear, with no spin–orbit coupling. Energies are static, with no zero-point or thermal terms, except where they say so.", "search": "The learned potential PET-MAD-S 1.6 proposed the structures: it dropped the atom on up to ten spots of each face (or of one, where they're alike) and put it at 16 random places in the sheet, all within 2.5 Å of the cell's middle, and relaxed 4 ways through, of which 1 had its minima relaxed in DFT. The minima and tops given here were then relaxed in r²SCAN+rVV10, with every atom free and the cell fixed, by our own optimiser. A hop's images were roughly relaxed across it, each with a spring to its proposed place, and its saddle was then converged with no spring. A saddle's order was tested only in the guest's own vibrations. The atom was also dropped on any of the usual sites that those lacked in r²SCAN+rVV10 itself, and straight over the potential's best landing if that lay within the sheet and no other drop had reached it. The path is the lowest over all those hops, which may be joined through copies by symmetry. Hops that looked far lower than the highest weren't climbed. No path was tried on which the atom stays behind in place of one of the sheet's, or carries one away, so a lower route may exist.", "lab_check": "This kind missed its only measured barrier: r²SCAN+rVV10 gives 4.2 eV for H through flat graphene, four times the 1.0 eV that one lab infers for it (Sun et al., arXiv:1912.09220), perhaps of another process. H's binding to graphene is within 3% of a value inferred from its lifetime on graphite, and Si's bond in graphene's vacancy within 4% of its imaged length. Six of seven observed sites or moments are right. The exception is H on h-BN, which is seen on B in a thin film, and here rests unbonded. Nothing is checked for the chalcogenides, or for a barrier at a defect.", "known_errors": "The search can miss a lower path or minimum. Two random cases that were searched again, harder and from another seed, gave the same within 1 meV, which is too few to say how often. The cell's size is still untested for atoms. The other functionals are at the main one's lattice constant, so part of their spread is strain. In graphene and h-BN, RPBE gains about 0.8 eV for each Å by which the sheet's bonds lengthen in all, which can be most of a low barrier, and rev-vdW-DF2 a third of that. ", "definitions": "A minimum counts if the guest has pulled none of the sheet's atoms from its place, or else only where no other was found. A landing is the lowest such one that an atom dropped from that side relaxed into, which can lie within the sheet, or any lower one on the paths at over 2.2 Å from the middle on that side, if the way from there has the same top. A barrier is the path's top over that landing, so it leaves out the energy to get away again afterwards. The binding energy is the free atom's and the empty sheet's, less that of the deepest minimum that counts, which needn't lie on the path. A height is over the sheet's middle plane, as that lies about the atom.", "empty_sheet": {"cell": "W27Se54", "lattice_constant_A": 3.304, "faces_are_alike": true, "widest_straight_channel_radius_to_the_nuclei_A": 1.91, "cell_moment_muB": 0, "gap_between_the_cells_levels_at_Γ_eV": {"r²SCAN+rVV10": 1.68, "HSE06+D3(BJ)": 2.03}}, "free_atom_moment_muB": {"r²SCAN+rVV10": 1.0, "HSE06+D3(BJ)": 1.0, "rev-vdW-DF2": 1.0, "RPBE+D3(0)": 1.0}, "outcome": "A trap lies on the path, out of which the atom has to climb about 1.4 eV in r²SCAN+rVV10, more than the barrier from above. In r²SCAN+rVV10 the top lies 0.4 eV over the free atom, so a landed atom leaves the sheet more easily than it passes, unless leaving has as high a barrier, which wasn't calculated.", "energies": {"barrier_from_above_eV": {"r²SCAN+rVV10": 0.81, "HSE06+D3(BJ)": 0.76, "rev-vdW-DF2": 0.76, "RPBE+D3(0)": 0.75}, "binding_energy_eV": {"r²SCAN+rVV10": 0.92, "HSE06+D3(BJ)": 0.91, "rev-vdW-DF2": 1.03, "RPBE+D3(0)": 0.88}, "top_over_the_free_atom_eV": {"r²SCAN+rVV10": 0.44, "HSE06+D3(BJ)": 0.46, "rev-vdW-DF2": 0.28, "RPBE+D3(0)": 0.37}, "top_over_the_deepest_minimum_eV": {"r²SCAN+rVV10": 1.35, "HSE06+D3(BJ)": 1.37, "rev-vdW-DF2": 1.3, "RPBE+D3(0)": 1.26}, "deepest_minimum_over_half_a_molecule_of_H₂_eV": {"r²SCAN+rVV10": 1.41, "HSE06+D3(BJ)": 1.35, "rev-vdW-DF2": 1.39, "RPBE+D3(0)": 1.4}, "top_over_half_a_molecule_of_H₂_eV": {"r²SCAN+rVV10": 2.76, "HSE06+D3(BJ)": 2.72, "rev-vdW-DF2": 2.7, "RPBE+D3(0)": 2.66}}, "agreement": {"barrier_from_above": "The 4 functionals span 0.060 eV (7% of r²SCAN+rVV10's value), and agree on the sign.", "binding_energy": "The 4 functionals span 0.15 eV (16% of r²SCAN+rVV10's value), and agree on the sign.", "top_over_the_free_atom": "The 4 functionals span 0.18 eV (41% of r²SCAN+rVV10's value), and agree on the sign."}, "the_guest's_vibrations_per_cm": {"about": "Harmonic, and negative where imaginary. The sheet is held still, so the top's lowest, which is taken as the one along the path, can be real. Those under about 100, or 200 for H, are within the noise.", "at_the_landing_from_above": [518, 594, 1523], "at_the_top": [-679, 841, 1369]}, "what_zero_point_energy_would_add_to_the_barrier_eV": -0.03, "landing_from_above": {"height_A": 2.83, "nearest_neighbours_A": {"Se": [1.58]}, "moment_in_the_guest's_paw_sphere_muB": 0.1, "guest_bader_charge_e": -0.07, "largest_move_of_a_sheet_atom_A": 0.16, "cell_moment_muB": {"r²SCAN+rVV10": 1.0, "HSE06+D3(BJ)": 1.0, "rev-vdW-DF2": 1.0, "RPBE+D3(0)": 1.0}, "gap_between_the_cells_levels_at_Γ_eV": {"r²SCAN+rVV10": 0.84, "HSE06+D3(BJ)": 1.26}}, "deepest_minimum": {"height_A": 0.0, "nearest_neighbours_A": {"W": [1.87, 1.87]}, "moment_in_the_guest's_paw_sphere_muB": 0.0, "guest_bader_charge_e": -0.33, "largest_move_of_a_sheet_atom_A": 0.19, "cell_moment_muB": {"r²SCAN+rVV10": 1.0, "HSE06+D3(BJ)": 1.0, "rev-vdW-DF2": 1.0, "RPBE+D3(0)": 1.0}, "gap_between_the_cells_levels_at_Γ_eV": {"r²SCAN+rVV10": 0.47, "HSE06+D3(BJ)": 0.95}}, "top_of_the_path": {"height_A": 1.36, "nearest_neighbours_A": {"Se": [1.77, 1.77], "W": [1.86]}, "moment_in_the_guest's_paw_sphere_muB": 0.02, "guest_bader_charge_e": -0.05, "largest_move_of_a_sheet_atom_A": 0.19, "cell_moment_muB": {"r²SCAN+rVV10": 1.0, "HSE06+D3(BJ)": 1.0, "rev-vdW-DF2": 1.0, "RPBE+D3(0)": 1.0}, "gap_between_the_cells_levels_at_Γ_eV": {"r²SCAN+rVV10": 0.42, "HSE06+D3(BJ)": 0.82}, "energy_of_deforming_the_sheet_alone_eV": 0.5}, "path": {"about": "From above to below, in r²SCAN+rVV10 on the quicker settings and the coarser mesh. Energies count from the landing from above, and the images' include the smearing's entropy. Images are only roughly relaxed, on springs, and can lie a few per cent over a saddle. Of two humps in a hop that mirror each other only one was climbed.", "steps": [{"minimum_eV": 0.0, "height_A": 2.83, "nearest_neighbours_A": {"Se": [1.58]}}, {"hop": "climbed", "top_eV": "at one of its ends", "images_height_A": [2.83, 2.99, 3.16, 3.36, 3.45, 3.36, 3.2, 3.14, 2.92], "images_eV": [0.0, 0.06, 0.17, 0.23, 0.23, 0.23, 0.27, 0.44, 0.51], "images_cell_moment_muB": [1.0, 1.0, 1.0, 1.0, 1.0, 1.0, 1.0, 1.0, 1.0]}, {"minimum_eV": 0.51, "height_A": 2.92, "nearest_neighbours_A": {"Se": [1.48]}}, {"hop": "a copy of another by symmetry", "top_eV": 0.54, "images_height_A": [2.92, 3.18, 3.21, 3.11, 3.0, 2.86, 2.68, 2.44, 2.44, 1.96, 1.81, 1.81, 1.81], "images_eV": [0.51, 0.44, 0.31, 0.17, 0.1, 0.11, 0.24, 0.46, 0.54, 0.43, 0.48, 0.37, 0.34], "images_cell_moment_muB": [1.0, 1.0, 1.0, 1.0, 1.0, 1.0, 1.0, 1.0, 1.0, 1.0, 1.0, 1.0, 1.0], "its_dips_relaxed": [{"minimum_eV": 0.37, "height_A": 1.62, "nearest_neighbours_A": {"Se": [1.6], "W": [1.89]}}, {"minimum_eV": 0.0, "height_A": 2.83, "nearest_neighbours_A": {"Se": [1.58]}}]}, {"minimum_eV": 0.34, "height_A": 1.81, "nearest_neighbours_A": {"W": [1.7]}}, {"hop": "climbed", "top_eV": 0.77, "images_height_A": [1.81, 1.77, 1.61, 1.36, 0.83, 0.41, -0.0], "images_eV": [0.34, 0.42, 0.7, 0.77, 0.25, -0.35, -0.58], "images_cell_moment_muB": [1.0, 1.0, 1.0, 1.0, 1.0, 1.0, 1.0]}, {"minimum_eV": -0.58, "height_A": -0.0, "nearest_neighbours_A": {"W": [1.87, 1.87]}}, {"hop": "climbed", "top_eV": 0.77, "images_height_A": [-0.0, -0.37, -0.78, -1.35, -1.74, -1.81], "images_eV": [-0.58, -0.37, 0.22, 0.77, 0.42, 0.34], "images_cell_moment_muB": [1.0, 1.0, 1.0, 1.0, 1.0, 1.0]}, {"minimum_eV": 0.34, "height_A": -1.81, "nearest_neighbours_A": {"W": [1.7]}}, {"hop": "climbed", "top_eV": 0.54, "images_height_A": [-1.81, -1.81, -1.81, -1.96, -2.44, -2.44, -2.68, -2.86, -3.0, -3.11, -3.21, -3.18, -2.92], "images_eV": [0.34, 0.37, 0.48, 0.43, 0.54, 0.46, 0.24, 0.11, 0.1, 0.17, 0.31, 0.44, 0.51], "images_cell_moment_muB": [1.0, 1.0, 1.0, 1.0, 1.0, 1.0, 1.0, 1.0, 1.0, 1.0, 1.0, 1.0, 1.0], "its_dips_relaxed": [{"minimum_eV": 0.37, "height_A": -1.62, "nearest_neighbours_A": {"Se": [1.6], "W": [1.89]}}, {"minimum_eV": 0.0, "height_A": -2.83, "nearest_neighbours_A": {"Se": [1.58]}}]}, {"minimum_eV": 0.51, "height_A": -2.92, "nearest_neighbours_A": {"Se": [1.49]}}, {"hop": "a copy of another by symmetry", "top_eV": "at one of its ends", "images_height_A": [-2.92, -3.14, -3.2, -3.36, -3.45, -3.36, -3.16, -2.99, -2.83], "images_eV": [0.51, 0.44, 0.27, 0.23, 0.23, 0.23, 0.17, 0.06, 0.0], "images_cell_moment_muB": [1.0, 1.0, 1.0, 1.0, 1.0, 1.0, 1.0, 1.0, 1.0]}, {"minimum_eV": 0.0, "height_A": -2.83, "nearest_neighbours_A": {"Se": [1.58]}}]}, "structures": {"about": "Cartesian positions in Å, from r²SCAN+rVV10, of the guest and then of 24 of the sheet's atoms about its way.", "cell": [[14.869, 8.585, 0.0], [-14.869, 8.585, 0.0], [0.0, 0.0, 17.0]], "empty": ["W 3.30 1.91 0.00", "Se -3.30 3.82 1.66", "Se -3.30 3.82 -1.66", "W 0.00 1.91 0.00", "Se 1.65 0.95 1.66", "Se 1.65 0.95 -1.66", "W -1.65 4.77 0.00", "Se 0.00 3.82 1.66", "Se 0.00 3.82 -1.66", "Se -1.65 6.68 -1.66", "W 1.65 4.77 0.00", "Se 3.30 3.82 1.66", "Se 3.30 3.82 -1.66", "W -1.65 -0.95 0.00", "Se 0.00 -1.91 1.66", "Se 0.00 -1.91 -1.66", "W 1.65 -0.95 0.00", "Se -3.30 -1.91 1.66", "Se -3.30 -1.91 -1.66", "Se -4.96 0.95 1.66", "Se -4.96 0.95 -1.66", "W -3.30 1.91 0.00", "Se -1.65 0.95 1.66", "Se -1.65 0.95 -1.66"], "landing_from_above": ["H -0.55 0.32 2.85", "W 3.31 1.91 0.00", "Se -3.32 3.80 1.64", "Se -3.31 3.84 -1.70", "W 0.00 1.90 0.05", "Se 1.68 0.95 1.68", "Se 1.64 0.96 -1.64", "W -1.66 4.76 0.00", "Se 0.00 3.83 1.68", "Se 0.00 3.80 -1.64", "Se -1.65 6.67 -1.66", "W 1.65 4.77 0.01", "Se 3.31 3.82 1.67", "Se 3.30 3.82 -1.66", "W -1.65 -0.95 0.05", "Se 0.01 -1.93 1.68", "Se -0.01 -1.90 -1.64", "W 1.66 -0.96 0.02", "Se -3.32 -1.91 1.68", "Se -3.29 -1.90 -1.64", "Se -4.95 0.97 1.64", "Se -4.98 0.95 -1.70", "W -3.35 1.93 -0.06", "Se -1.58 0.91 1.80", "Se -1.65 0.95 -1.62"], "deepest_minimum": ["H -1.54 2.92 0.00", "W 3.31 1.91 0.00", "Se -3.30 3.80 1.65", "Se -3.30 3.80 -1.65", "W 0.06 1.96 0.00", "Se 1.66 0.96 1.68", "Se 1.66 0.96 -1.68", "W -1.58 4.79 0.00", "Se 0.08 3.86 1.70", "Se 0.08 3.86 -1.70", "Se -1.64 6.68 -1.68", "W 1.69 4.79 0.00", "Se 3.33 3.82 1.66", "Se 3.33 3.82 -1.66", "W -1.67 -0.96 0.00", "Se -0.01 -1.90 1.66", "Se -0.01 -1.90 -1.66", "W 1.65 -0.94 0.00", "Se -3.32 -1.91 1.66", "Se -3.32 -1.91 -1.66", "Se -5.03 0.91 1.73", "Se -5.03 0.91 -1.73", "W -3.47 1.81 0.00", "Se -1.67 0.97 1.64", "Se -1.67 0.97 -1.64"], "top_of_the_path": ["H -1.65 3.67 1.38", "W 3.29 1.90 0.00", "Se -3.39 3.78 1.71", "Se -3.26 3.80 -1.59", "W 0.03 1.82 0.03", "Se 1.69 0.92 1.69", "Se 1.66 0.94 -1.68", "W -1.65 4.95 0.04", "Se 0.08 3.78 1.71", "Se -0.04 3.80 -1.59", "Se -1.65 6.74 -1.71", "W 1.65 4.78 0.01", "Se 3.31 3.81 1.66", "Se 3.28 3.82 -1.67", "W -1.65 -0.97 0.01", "Se 0.01 -1.92 1.66", "Se 0.00 -1.91 -1.66", "W 1.67 -0.95 0.00", "Se -3.32 -1.92 1.66", "Se -3.31 -1.91 -1.66", "Se -5.00 0.92 1.69", "Se -4.96 0.94 -1.68", "W -3.33 1.81 0.03", "Se -1.65 0.91 1.69", "Se -1.65 0.94 -1.64"]}, "run_times": ["r²SCAN+rVV10 relaxations of the perfect sheet's unit in VASP, at eight lattice constants (3 atoms): 619 s on 32 vCPUs (AMD EPYC).", "r²SCAN+rVV10 relaxation in VASP, with any trials of other spin states, 12 runs (81 to 82 atoms): 376 to 6,691 s each on 32 vCPUs (AMD EPYC, Intel Xeon).", "a search for resting places and paths, by the learned potential PET-MAD-S 1.6 (82 atoms): 994 s on 8 vCPUs (Intel Xeon).", "r²SCAN+rVV10 relaxation of one image across its path, in VASP, 73 runs (82 atoms): 1,138 to 10,187 s each on 16 vCPUs (AMD EPYC, Intel Xeon).", "r²SCAN+rVV10 search for a saddle in VASP, with the guest's vibrations and any trials of other spin states there, 5 runs (82 atoms): 3,147 to 24,987 s each on 32 vCPUs (AMD EPYC).", "r²SCAN+rVV10 search for a saddle in VASP, which didn't settle, 7 runs (82 atoms): 6,152 to 26,165 s each on 32 vCPUs (AMD EPYC, Intel Xeon).", "single points in VASP, with any trials of other spin states, by r²SCAN+rVV10, rev-vdW-DF2, RPBE+D3(0), 4 runs (81 to 82 atoms): 3,716 to 10,576 s each on 16 vCPUs (Intel Xeon).", "single points in VASP, with any trials of other spin states, by r²SCAN+rVV10, HSE06+D3(BJ), 4 runs (81 to 82 atoms): 2,302 to 8,161 s each on 32 vCPUs (AMD EPYC, Intel Xeon).", "single points in VASP, with any trials of other spin states, by r²SCAN+rVV10 (81 atoms): 757 s on 16 vCPUs (AMD EPYC).", "the guest's vibrations by finite differences, in r²SCAN+rVV10, in VASP (82 atoms): 3,165 s on 16 vCPUs (AMD EPYC).", "single points in VASP, with any trials of other spin states, by r²SCAN+rVV10, rev-vdW-DF2, RPBE+D3(0), 2 runs (1 to 2 atoms): 279 to 470 s each on 8 vCPUs (AMD EPYC).", "single points in VASP, with any trials of other spin states, by r²SCAN+rVV10, HSE06+D3(BJ), 2 runs (1 to 2 atoms): 165 to 355 s each on 8 vCPUs (AMD EPYC).", "single points in VASP, with any trials of other spin states, by r²SCAN+rVV10 (1 atoms): 94 s on 8 vCPUs (AMD EPYC).", "r²SCAN+rVV10 relaxation in VASP, with any trials of other spin states (2 atoms): 126 s on 8 vCPUs (AMD EPYC)."]}